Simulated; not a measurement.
{"formula": "HoAl3C3", "space_group": "P6_3/mmc", "property": "elastic stiffness", "method": {"name": "r²SCAN, from the stresses under strains of about 1% with the atoms relaxed, at 0 K", "program": "our DFT code", "known_error": "In our tests of r²SCAN on semiconductors and insulators without moments, the bulk modulus was typically 6% from the measured one (167 crystals), and the shear modulus 4%, mostly too high (57)."}, "notes": ["The constants are the independent ones, in Voigt's notation, with x along a and y in the plane of a and b.", "The first three moduli are a polycrystal's, as Hill's means of Reuss's and Voigt's bounds, and they give the sound speeds and the Debye temperature. The hydrostatic bulk modulus is a single crystal's, in the limit of zero pressure. The minimum conductivity is Cahill's estimate of what vibrations alone would carry in the same solid fully disordered, at high temperature, and isn't the crystal's.", "An elastically stable crystal can still have unstable vibrations.", "With 4f held in the core, any softening from those electrons' order or their response to a strain is left out. In our tests on 19 such crystals of trivalent lanthanides, eight of them elements, the bulk modulus was typically 4% from the measured one.", "The remaining notes are on the crystal's structure and ground state.", "Ho is calculated as trivalent, with its 4f electrons held in the core, so their moment and levels are left out. Its PAW file is pslibrary's, regenerated with an added f projector that was set by agreement with VASP."], "caution": "The crystal's structure or ground state is in some doubt; see the notes after the results.", "values": {"bulk_modulus_GPa": 170, "shear_modulus_GPa": 149, "young_modulus_GPa": 347, "poisson_ratio": 0.16, "elastically_stable": true, "elastic_constants_GPa": {"C11": 373, "C12": 85.4, "C13": 69.9, "C33": 340, "C44": 159}, "density_g_per_cm3": 5.39, "hydrostatic_bulk_modulus_GPa": 170, "bulk_modulus_bounds_GPa": [170, 171], "shear_modulus_bounds_GPa": [149, 150], "universal_anisotropy_index": 0.02, "bulk_over_shear_modulus": 1.14, "young_moduli_along_x_y_z_GPa": [344, 344, 319], "linear_compressibilities_along_x_y_z_per_TPa": [1.85, 1.85, 2.18], "longitudinal_sound_speed_km_per_s": 8.28, "transverse_sound_speed_km_per_s": 5.26, "mean_sound_speed_km_per_s": 5.79, "debye_temperature_K": 744, "minimum_lattice_thermal_conductivity_W_per_m_K": 2.0}, "structure": {"cell": {"a": 3.412, "c": 17.218}, "sites": [["Ho", "2a", 0, 0, 0], ["Al", "2c", "1/3", "2/3", 0.25], ["Al", "4f", "1/3", "2/3", 0.6337], ["C", "2d", "1/3", "2/3", 0.75], ["C", "4f", "1/3", "2/3", 0.0926]], "relaxed_in": "r²SCAN", "starting_structure": "a calculated one from the Materials Project"}, "ground_state": {"method": "r²SCAN", "program": "our DFT code", "energy_above_hull_meV_per_atom": 0, "magnetic_order_without_4f_moments": "none"}, "notes_on_the_results": {"notes": ["The remaining notes are on the crystal's structure and ground state.", "In r²SCAN, a gap as narrow as this crystal's is often half the real one, or less."]}, "run_times": {"this_property": ["Our DFT code, r²SCAN relaxation in a fixed cell for the elastic constants, 4 runs (14 atoms, 1,600 k-points): from 20 s (3 steps) to 1.7 min (6 steps) on 16 vCPUs (AMD EPYC), summing to 3.8 min."]}}